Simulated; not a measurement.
{"formula": "(H3O)LiSO4", "space_group": "Pna2_1", "property": "point defect", "of": {"defect": "interstitial Cu"}, "method": {"name": "r²SCAN supercell at one k-point, searched from several starting structures in PBEsol, corrected for its size, and set against HSE06's band edges", "program": "VASP 6.6.1, with our DFT code for the band edges and the permittivity, and pydefect 0.10.1 for the correction", "known_error": "Twenty-nine levels of Ti to Cu, nearly all in tetrahedral semiconductors, were 0.2 eV from measured ones on average, but both in gaps of over 3.5 eV were 0.8 too high; formation energies were 0.5 eV off for Schottky and Frenkel pairs, nearly all in halides, and a like calculation of neutral oxygen vacancies was 0.8 eV off."}, "notes": ["Charges from +3 to −3 were calculated, in a supercell of 80 atoms whose images lie 10.1 Å apart. There, at one mean-value k-point, away from Γ, VASP relaxed 14 defect structures with PBEsol, and then, with r²SCAN, the best at each charge that the defect held. A relaxation stops, often at its first step in the second functional, once it is predicted to gain under 4 meV more in the first or 8 meV in the second, and that gain is counted. One that runs out of steps may have up to 50 meV left. The size correction (after Kumagai and Oba) uses a static permittivity of 5.0 to 6.6 by axis.", "Each charge's spin was chosen at a k-point that splits degenerate levels, and in PBEsol unless another came close there, so a higher one may be the true one. Only its likeliest places were calculated, so a lower one may have been missed. Only the nearest neighbours are listed, so longer bonds may be left out.", "The remaining notes are on the crystal's structure and ground state.", "The gap in r²SCAN is typically 20 to 30% too narrow, by our tests."], "caution": "Some of these results are doubtful; see the notes after them.", "structure": {"cell": {"a": 8.425, "b": 8.345, "c": 5.622}, "sites": [["Li", "4a", 0.1989, 0.0825, 0], ["H", "4a", 0.01, 0.1793, 0.4846], ["H", "4a", 0.0926, 0.6471, 0.923], ["H", "4a", 0.1003, 0.3388, 0.3594], ["S", "4a", 0.1891, 0.9361, 0.5024], ["O", "4a", 0.0133, 0.2995, 0.4678], ["O", "4a", 0.0221, 0.9887, 0.5301], ["O", "4a", 0.1984, 0.7753, 0.4032], ["O", "4a", 0.2319, 0.554, 0.8396], ["O", "4a", 0.2322, 0.4427, 0.2392]], "relaxed_in": "r²SCAN", "starting_structure": "a calculated one from the Materials Cloud three-dimensional crystals database, as copied in the data set Massive Atomic Diversity"}, "values": {"stable_charges": null, "transition_levels": null, "formation_energy_with_fermi_level_at_valence_band_top_eV": null, "formation_energy_with_fermi_level_in_mid_gap_eV": null}, "ground_state": {"method": "r²SCAN", "program": "our DFT code", "energy_above_hull_meV_per_atom": 10, "magnetic_order": "none"}, "notes_on_the_results": {"notes": ["The band edges are HSE06's, by our DFT code, 7.7 eV apart. Aligned by the mean electrostatic potential, HSE06's valence-band top lies 0.85 eV below r²SCAN's, and its conduction-band bottom 0.37 eV above r²SCAN's, whose gap is 6.46 eV with the supercell's settings. Unless it is said below, a deep level stays put while those edges move, so its depth changes by that edge's shift.", "The defect's levels aren't settled, since at a charge of −3 a run didn't finish or didn't settle, and at a charge of −1 and −2 the whole cell rearranged. Started from the same rearrangement, the perfect supercell gains nothing that matters in PBEsol, so the rearrangement is the defect's own, and reaches too far for this cell.", "The study goes on without counting those runs of the defect, so none of the numbers below is settled. That leaves no calculated state at a charge of −2 and −3, though one there may be stable. It may lie far lower, so any formation energy below may be far too high, and any charge beyond those that were calculated is a guess. As the Fermi level rises through the gap, the defect's charge goes from +2 to +1, then −1. (+2/+1) lies 1.80 eV above the valence-band top and 5.89 eV below the conduction-band bottom. (+1/−1) lies 4.75 eV above the valence-band top and 2.94 eV below the conduction-band bottom. It takes more than one electron at once (negative U), and there the charge 0 lies 0.32 eV higher.", "At a charge of +1, it has 2 O at 1.94 Å. At a charge of +2, with one unpaired electron and 67% of the atoms' spin on one Cu, it has 5 O at 1.94 to 2.21 Å, and 2 O atoms have moved 1.0 to 1.1 Å off their sites. At a charge of −1, it has 1 O at 1.96 Å and 1 S at 2.17 Å, and 2 O atoms have moved 0.9 Å off their sites.", "Formation energy, not settled: 2.44 eV with the Fermi level in mid-gap (−3.21 eV at the valence-band top and 0.40 eV at the conduction-band bottom), under the conditions of growth that favour the defect most, with a chemical potential, counted from the element at 0 K, of −0.37 eV for Cu, in equilibrium with solid (H₅O₂)₂(SO₄) from the Materials Project, solid (H₃O)HSO₄ from the Materials Project, solid CuS from the Materials Project and solid CuSO₄·H₂O from the Materials Project. Where the energy is below zero, the defect would form until it had moved the Fermi level. These energies put the crystal 10 meV per atom above its competing phases of other formulas, which is within the functional's error, so it is taken as level with them, which narrows the chemical potentials' range or fixes them.", "At a charge of −1 the defect can capture a hole from the valence-band top, which frees 4.44 eV. Its luminescence isn't settled, since its levels aren't, so these numbers are only for information. The atoms then move, by 10.8 amu^½ Å in mass-weighted distance, and give 2.62 eV to phonons, so the emission peaks at 1.82 eV. Of that relaxation, 0.57 eV is the correction for the cell's size, mostly for the ions' polarisation beyond it. The motion and its forces are only those within the cell. By the forces that set off that motion, the phonons' mean energy is 63 meV, and so the Huang–Rhys factor is 42. That makes the band 0.95 eV wide at half its height in the cold, and 1.04 eV at 300 K. The two states' parabolas cross 0.32 eV up, which is the classical barrier to capture without light. Any error in HSE06's gap passes into these energies. This capture is at the level (0/−1), 4.44 eV above the valence-band top and 3.26 eV below the conduction-band bottom. That isn't among the levels above, since the state at a charge of 0 misses being stable by 0.32 eV where it comes nearest. In that state, with one unpaired electron and 75% of the atoms' spin on two O and one S, it has 2 O at 1.84 to 1.91 Å and 1 H at 2.25 Å, and one O atom has moved 0.9 Å towards it.", "At a charge of −1, −2 and −3 at least one starting structure didn't settle, or rearranged the whole cell, and is left out. Where Cu has a partly filled d or f shell, its levels are less sure, since r²SCAN misplaces such a shell.", "These further numbers aren't settled. States at a charge of −1 and −2 aren't counted, since the whole cell rearranged. If they are counted, then by r²SCAN's own states, at +3, +2, +1, 0, −1 and −2, (+1/−1) lies 3.25 eV below the conduction-band bottom, and (−1/−2) lies 1.90 eV below the conduction-band bottom."]}, "run_times": {"this_property": ["Our DFT code, r²SCAN single point, 2 runs (40 atoms): 11 s (24 k-points) and 45 s (120 k-points) on 4 vCPUs (Intel Xeon 6975P-C).", "Our DFT code, HSE06 single point (40 atoms, 16 k-points): 60 s on 16 vCPUs (AMD EPYC).", "Our DFT code, r²SCAN single point with band energies (40 atoms, 54 k-points, bands at 4 k-points): 14 s on 16 vCPUs (AMD EPYC).", "Our DFT code, r²SCAN DFPT Γ-point phonons, permittivity and Born charges with their ground state (40 atoms, 24 k-points, further k-points of its own for the field's response): 3.0 min on 4 vCPUs (AMD EPYC 9R45).", "pydefect, finite-size charge corrections, 21 runs: 2 to 3 s each on 4 vCPUs, summing to 49 s.", "Its runs, timed or not, include those on the perfect crystal, and any on an element, but not those behind its hull of competing phases."]}}